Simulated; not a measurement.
{"formula": "Mg3Cd", "space_group": "P6_3/mmc", "property": "plasma frequency and Fermi velocity", "method": {"name": "r²SCAN", "program": "The DFT code and BoltzTraP2 26.3.1", "known_error": "In our tests on 28 metals, its plasma frequencies missed the measured ones by 13% in the median and were mostly too high, most of all in the magnets Fe and FeSn, at 1.7 and 2.6 times the measured."}, "notes": ["BoltzTraP2 interpolated the bands from 1615 irreducible k-points. The sums over the Fermi surface are at 300 K, without spin–orbit coupling. The plasma frequency is Drude's, unscreened. All electrons are taken to have one mean free path λ, which isn't calculated. Correlations that make electrons heavier are left out."], "values": {"plasma_frequency_eV": 5.99, "rms_fermi_velocity_1e5_m_per_s": 9.97, "resistivity_times_mean_free_path_1e-16_ohm_m2": 14.4, "lowest_plasma_frequency_eV": 5.74, "highest_plasma_frequency_eV": 6.12, "resistivity_times_mean_free_path_along_best_axis_1e-16_ohm_m2": 14.1, "resistivity_times_mean_free_path_along_worst_axis_1e-16_ohm_m2": 15.0}, "structure": {"cell": {"a": 6.295, "c": 4.978}, "sites": [["Mg", "6h", 0.8314, 0.6628, 0.25], ["Cd", "2c", "1/3", "2/3", 0.25]], "relaxed_in": "r²SCAN", "starting_structure": "a calculated one from the Materials Project"}, "ground_state": {"method": "r²SCAN", "program": "dft", "energy_above_hull_meV_per_atom": 0, "magnetic_order": "none"}, "notes_on_the_results": {"notes": ["The plasma frequency is 6.12 eV in the ab plane and 5.74 along c, with a root mean square of 5.99. On their own k-mesh, these sums have 0.30 states per eV and atom at the Fermi level.", "The resistivity times λ is 14.1 × 10⁻¹⁶ Ω m² in the ab plane and 15.0 along c, with a harmonic mean of 14.4."]}, "run_times": {"this_property": ["r²SCAN single point with band energies, 2 runs (8 atoms, 392 k-points): 13 s (bands at 60 k-points) and 18 s (bands at 112 k-points) on 4 vCPUs (AMD EPYC).", "r²SCAN single point with band energies, 7 runs (8 atoms, 392 k-points): from 9 s (bands at 270 k-points) to 17 s (bands at 1,615 k-points) on 16 vCPUs (AMD EPYC), summing to 94 s.", "BoltzTraP2, band interpolation and Boltzmann transport, 5 runs (8 atoms, 9 bands): from 11 s (60 irreducible k-points) to 48 s (1,615 irreducible k-points) on 4 vCPUs (AMD EPYC), summing to 2.0 min.", "Together these used 35 vCPU-minutes."]}}